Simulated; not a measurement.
{"formula": "VCr2Ga", "space_group": "Ama2", "property": "lattice thermal conductivity", "of": {"temperature_K": 300}, "method": {"name": "the phonons' Boltzmann equation with three-phonon, four-phonon and isotope scattering but none by electrons or spins, and wave-like tunnelling between branches, on forces from r²SCAN", "program": "The DFT code, phono3py 4.13 and FourPhonon 1.3, with our own scripts for the force constants", "known_error": "In our test on six metals, against the lattice's part in published calculations that have the electrons' scattering, three came within 15% and three were about 2 to 4 times too high, and four carbides and nitrides that we checked for their high values were 4 to 9 times too high."}, "notes": ["The conductivity is a mean over directions, for the perfect lattice as it is at 0 K, whether or not that survives to this temperature.", "The force constants were fitted to the forces in 178 randomly displaced supercells, without the long-range forces of Born charges, which need a gap.", "In r²SCAN the crystal has no gap, or one of under 0.1 eV. Heat that electrons carry, which is most of a good metal's, is left out, and so is their scattering of phonons. In our test, InAs, InSb and black phosphorus, whose calculated gaps are under 0.1 eV, came within 13% of their measured conductivities. Cu, TiC and θ-TaN came within 15% of the lattice's part in published calculations that have that scattering, but W was 4 times as high. Al was about 2 to 3.5 times as high as published even without it. TiN, HfN, TaC and NbC, which were checked for their high values, were 4 to 9 times as high as published lattice parts.", "The strongest bonds set the cubic forces' share, which says little of a loosely held atom.", "The carriers' medians are weighted by the heat that each mode carries, and that of the free path needn't be the product of the other two. These medians follow whichever modes still carry the heat, so more scattering can raise them.", "Branches are counted from the lowest at each wavevector.", "The phonons' mesh has 1,078 wavevectors, and a listed mode's share of the heat is that of all its equivalent wavevectors together. The modes nearest Γ also stand for the longer waves that the mesh misses, so their shares, and those of the lowest frequencies, depend on the mesh.", "Tunnelling between branches is in the conductivity, and is left out of the shares of the heat and of the medians.", "The grains' walls are taken to scatter every phonon. The values by axis within one grain include tunnelling.", "The crystal is taken as perfectly ordered, and any mixing of its elements on one kind of site, as in a solid solution, would usually lower the conductivity, and greatly if their masses differ widely.", "An element's sites are numbered in the order in which the structure lists them.", "The heat capacity and the diffusivity too are the vibrations' alone.", "The supercells' electrons are smeared by 0.2 eV, which weakens any anomaly that comes from the Fermi surface.", "Wavevectors q are in the reciprocal axes of the conventional cell.", "The remaining notes are on the crystal's structure and ground state.", "r²SCAN puts the magnetic metals Cr, Fe and Co too low in energy beside many of their compounds, so one that has been made can seem unstable, most of all where that element is among its competing phases.", "r²SCAN can give a metal moments that are too large, or that the real one lacks, and can choose the wrong order.", "r²SCAN's large moments on Cr made several metals' volumes over 5% too large in our tests."], "caution": "Some of these results are doubtful; see the notes after them.", "values": {"conductivity_W_per_m_K": 17, "conductivity_by_axis_W_per_m_K": {"a": 19, "b": 16, "c": 16}, "isotopically_pure_conductivity_W_per_m_K": 19, "conductivity_in_100_nm_grains_W_per_m_K": 13, "conductivity_by_axis_within_one_100_nm_grain_W_per_m_K": {"a": 14, "b": 12, "c": 12}, "frequency_below_which_heat_is_carried_in_100_nm_grains_cm-1": {"50%": 130, "90%": 210}, "percent_of_heat_by_the_lowest_three_branches_in_100_nm_grains": 54, "lattice_thermal_diffusivity_mm2_per_s": 6.4, "isochoric_heat_capacity_MJ_per_m3_K": 2.73, "heat_carriers": {"median_free_path_nm": 28, "median_speed_km_per_s": 2.8, "median_lifetime_ps": 12, "percent_of_heat_capacity_that_carries_half_the_heat": 4.9}, "frequency_below_which_heat_is_carried_cm-1": {"50%": 122, "90%": 202}, "percent_of_heat_by_frequency_cm-1": {"0 to 50": 11, "50 to 75": 11, "75 to 100": 14, "100 to 125": 17, "125 to 150": 18, "150 to 175": 10, "175 to 200": 8, "200 to 225": 7, "over 225": 4}, "percent_of_heat_by_branch": {"1": 17, "2": 19, "3": 24, "4": 6, "5": 9, "6": 3, "7 to 24": 21}, "modes_that_carry_the_most_heat": [{"branch": 3, "at": "q = (1/11, 1/7, 1/7)", "equivalent_wavevectors": 8, "frequency_cm-1": 65, "speed_km_per_s": 5.4, "lifetime_ps": 18, "percent_of_heat": 1.2}, {"branch": 3, "at": "q = (0, 1/7, 0)", "equivalent_wavevectors": 2, "frequency_cm-1": 42, "speed_km_per_s": 5.9, "lifetime_ps": 42, "percent_of_heat": 1.1}, {"branch": 3, "at": "q = (1/11, 1/7, 0)", "equivalent_wavevectors": 4, "frequency_cm-1": 54, "speed_km_per_s": 5.6, "lifetime_ps": 26, "percent_of_heat": 1.1}, {"branch": 3, "at": "q = (1/11, 0, 1/7)", "equivalent_wavevectors": 4, "frequency_cm-1": 51, "speed_km_per_s": 5.3, "lifetime_ps": 28, "percent_of_heat": 1.0}, {"branch": 3, "at": "q = (0, 0, 1/7)", "equivalent_wavevectors": 2, "frequency_cm-1": 40, "speed_km_per_s": 5.6, "lifetime_ps": 37, "percent_of_heat": 0.9}, {"branch": 3, "at": "q = (2/11, 1/7, 1/7)", "equivalent_wavevectors": 8, "frequency_cm-1": 87, "speed_km_per_s": 5.1, "lifetime_ps": 14, "percent_of_heat": 0.7}, {"branch": 3, "at": "q = (1/11, 0, 0)", "equivalent_wavevectors": 2, "frequency_cm-1": 35, "speed_km_per_s": 5.6, "lifetime_ps": 34, "percent_of_heat": 0.7}, {"branch": 2, "at": "q = (0, 1/7, 0)", "equivalent_wavevectors": 2, "frequency_cm-1": 26, "speed_km_per_s": 3.6, "lifetime_ps": 67, "percent_of_heat": 0.7}], "heat_capacity_weighted_anharmonic_linewidth_percent_of_frequency": 0.27, "cubic_forces_at_classical_thermal_displacements_percent_of_harmonic": 13, "four_phonon_percent_of_heat_carrying_phonons_scattering": 8, "tunnelling_percent_of_conductivity": 1}, "structure": {"cell": {"a": 4.832, "b": 6.831, "c": 6.81}, "sites": [["V", "4b", 0.25, 0.1248, 0], ["Cr", "4a", 0, 0, 0.3772], ["Cr", "4b", 0.25, 0.3699, 0.2592], ["Ga", "4b", 0.25, 0.2459, 0.6293]], "relaxed_in": "r²SCAN", "starting_structure": "a calculated one from the Open Quantum Materials Database"}, "ground_state": {"method": "r²SCAN", "program": "dft", "energy_above_hull_meV_per_atom": 59, "magnetic_order": "ferrimagnetic", "kind_of_order_is_decided_in_this_method": false}, "notes_on_the_results": {"notes": ["The forces are those of the ferrimagnetic state that was calculated, at 0 K. Its spins then have less symmetry than the crystal, so the fit averages the force constants over their domains, and misses the harmonic forces by 12.1%. Heat that the spins carry is left out, and so is their scattering of phonons. That scattering would lower the lattice's part, above all where the spins are disordered.", "The conductivity would be 11% higher without four-phonon scattering, and 3% lower in the relaxation-time approximation.", "Our own correction for the longest sound waves, which phono3py's mesh samples poorly, gives 6% of the conductivity.", "By the fitted force constants, the lowest optical mode at Γ is 138 cm⁻¹, moving the atoms mostly along a, with 63% of its kinetic energy on Ga, 19% on V and 18% on Cr (16% on Cr2); and the lowest mode of the waves that double the cell, at q = (0, 1/2, 1/2), is 95 cm⁻¹, moving the atoms mostly along a, with 46% of its kinetic energy on Cr (30% on Cr1 and 16% on Cr2), 39% on Ga and 15% on V. A mode can be low because its atoms are heavy, so these shares needn't show which atom is held most loosely.", "A separate calculation of its harmonic spectrum, by frozen waves, found no imaginary mode at its own wavevectors.", "The remaining notes are on the crystal's structure and ground state.", "Another structure of this formula, one built by analogy with a form of Mn₂VGa, in space group Fm-3m, lies 43 meV per atom below the crystal.", "The magnetic order is undecided, since the lowest states are too close to rank with confidence.", "In its magnetic order, a distortion strains the crystal by up to 0.6% and shifts atoms by up to 0.06 Å, which is averaged out in the structure that is given."]}, "run_times": {"this_property": ["Drawing of randomly displaced supercells: 1 s on 4 vCPUs (AMD EPYC).", "r²SCAN single point, 182 runs (spin-polarised): from 26 s (24 atoms, 48 k-points) to 2.3 min (40 atoms, 98 k-points) on 16 vCPUs, summing to 3.2 h.", "phono3py and FourPhonon, phonon Boltzmann transport with three-phonon scattering and randomly sampled four-phonon processes, after a fit of force constants to given forces (8 atoms, 1,078 three-phonon q-points): 2.8 min on 16 vCPUs (AMD EPYC).", "Together these used 52 vCPU-hours."]}}